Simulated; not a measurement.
{"formula": "Y10Sb3Se7", "space_group": "C2/m", "property": "electric field gradients and quadrupole couplings", "method": {"name": "r²SCAN+rVV10", "program": "dft", "known_error": "In our tests on 74 crystals, 83 quadrupole couplings of various elements lay typically 10% from the measured ones, and within 25% four times in five, though small ones can be far off."}, "notes": ["Spin–orbit coupling is left out, which can move the gradients at and beside Sb. In our tests it moved some heavy elements' by next to nothing, and Bi's in Bi₂Se₃ by over half."], "caution": "Some of these results are doubtful; see the notes after them.", "structure": {"cell": {"a": 7.216, "b": 20.785, "c": 7.189, "beta": 109.39}, "sites": [["Y", "4i", 0.2534, 0, 0.7424], ["Y", "8j", 0.2474, 0.3036, 0.2369], ["Y", "8j", 0.2521, 0.1005, 0.2528], ["Sb", "2a", 0, 0, 0], ["Sb", "4h", 0, 0.2968, 0.5], ["Se", "2d", 0, 0.5, 0.5], ["Se", "4g", 0, 0.2, 0], ["Se", "4g", 0, 0.4032, 0], ["Se", "4h", 0, 0.0995, 0.5]], "relaxed_in": "r²SCAN+rVV10", "starting_structure": "a guess, made by putting other elements into another crystal's structure, and relaxing or resizing it with learned potentials"}, "values": {"sites": null}, "ground_state": {"method": "r²SCAN+rVV10", "program": "dft", "energy_above_hull_meV_per_atom": 8, "magnetic_order": "none"}, "notes_on_the_results": {"notes": ["The gradients are for atoms at rest. Vzz is the tensor's principal value of largest size, in 10²¹ V/m², and η its asymmetry. C_Q is the size of eQVzz/h, for ¹²¹Sb, which has spin 5/2 and Q = −543 mb (Stone, IAEA, INDC(NDS)-0833, 2021). A site's number counts its element's sites in the structure's order. None is given as a value, since a gradient at Sb didn't settle.", "The gradient at Sb1 didn't settle, since its Vzz of about +1.11 changes by 0.32 on a coarser mesh of k-points.", "At Sb2, Vzz = +1.07 at 77° to its shortest bond (to Y) and η = 0.31, so ¹²¹Sb has C_Q = 14.0 MHz and its highest NQR line at 4.14 MHz. A coarser mesh of k-points changes it by 25%.", "By Löwdin's projections, Sb2's p orbital along the axis of Vzz holds 1.33 electrons, and the two across it 1.33 each on average. These counts move charge from anions to cations, so they compare only between sites with like neighbours, and to about 0.03 electron. In our tests an imbalance of under 0.2 electron followed the gradient poorly.", "Vzz at other sites: Y1 −2.59, Y2 +3.65, Y3 −6.42, Se1 −0.54, Se2 −2.12, Se3 +0.55, Se4 +1.08. Vzz at Se1 is unsure, since it changes much with the k-points.", "At another element's site that isn't called unsure, a coarser mesh of k-points may change the gradient by up to a quarter, or by 0.04 × 10²¹ V/m² where it is small."]}, "run_times": {"this_property": ["r²SCAN+rVV10 single point with electric field gradients, 2 runs (20 atoms): 53 s (216 k-points) and 95 s (360 k-points) on 16 vCPUs (Intel Xeon).", "r²SCAN+rVV10 single point (20 atoms, 216 k-points): 80 s on 16 vCPUs (Intel Xeon).", "Together these used 61 vCPU-minutes."]}}